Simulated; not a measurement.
{"formula": "Y2AuGa2", "space_group": "C2/m", "property": "relaxed structure and formation energy", "method": {"name": "r²SCAN", "program": "our DFT code", "known_error": "On alloys and other crystals with few anions or none in our tests, it missed measured formation enthalpies by 0.05 eV per atom and volumes by 1.5% on average. Its competing phases and elements may have used any of our builds. Put on one zero, their energies agreed within 0.13 meV per atom in nine of ten, but about one magnetic run in fifty ended in another state."}, "notes": ["A learned potential took the relaxation's first steps, and DFT finished it. No distortion of lower symmetry was looked for, except any that an order of spins or orbitals brings, so the crystal may be unstable against one.", "The values with spin–orbit coupling rest on a further run, with no atom moved. All the others leave it out. In our tests on six compounds, our DFT code and VASP differed by 0.01 eV per atom on average in the coupling's effect on the formation energy.", "The hull is built from a list of measured and predicted phases of these elements, in the same method. Most of those were relaxed by a learned potential and then loosely by DFT, which in a few left the potential's cell as it was.", "In our tests the cohesive energies of 22 transition metals missed by 0.4 eV per atom on average, and a compound carries its elements' errors in proportion.", "The states at the Fermi level are averaged over about 0.1 eV.", "A label such as Y1 counts that element's sites, in the structure's order.", "The formation energy is relative to hcp Y (ferromagnetic in r²SCAN, unlike the real metal; the moments lower that metal by about 40 meV per Y atom), fcc Au and α-Ga.", "Our list of phases has no other structure of this formula, so none was compared."], "structure": {"cell": {"a": 10.63, "b": 4.398, "c": 10.575, "beta": 117.55}, "sites": [["Y", "4i", 0.0164, 0, 0.3302], ["Y", "4i", 0.186, 0, 0.1085], ["Au", "4i", 0.2724, 0, 0.6628], ["Ga", "4i", 0.3632, 0, 0.4426], ["Ga", "4i", 0.4732, 0, 0.1083]], "relaxed_in": "r²SCAN", "before_relaxation": {"source": "a calculated one from the Alexandria database", "space_group": "C2/m", "cell": {"a": 10.713, "b": 4.431, "c": 10.58, "beta": 117.51}, "sites": [["Y", "4i", 0.0125, 0, 0.3281], ["Y", "4i", 0.1851, 0, 0.1078], ["Au", "4i", 0.2744, 0, 0.6617], ["Ga", "4i", 0.3633, 0, 0.4422], ["Ga", "4i", 0.4708, 0, 0.1083]]}}, "values": {"formation_energy_eV_per_atom": -0.841, "energy_above_hull_meV_per_atom": 17, "cohesive_energy_eV_per_atom": 4.31, "band_gap_eV": 0.0, "states_at_fermi_level_per_eV_per_atom": 0.39, "unenhanced_sommerfeld_coefficient_mJ_per_K2_per_mol_of_atoms": 0.92, "density_g_per_cm3": 7.79, "volume_Å3_per_atom": 21.92, "magnetic_order": "none", "formation_energy_with_spin_orbit_eV_per_atom": -0.859, "band_gap_with_spin_orbit_eV": 0.0, "states_at_fermi_level_with_spin_orbit_per_eV_per_atom": 0.39, "dimensions_of_bonding": 3, "is_polar": false, "nearest_neighbours_Å": {"Au–Ga": 2.58, "Ga–Ga": 2.58, "Y–Ga": 3.05}, "neighbours": {"Y1": "7 Ga at 3.07 to 3.31 Å, 4 Au (1 at 3.10, 2 at 3.12 and 1 at 3.30 Å) and 1 Y at 3.56 Å", "Y2": "6 Ga at 3.05 to 3.15 Å, 2 Au at 3.14 Å and 2 Y at 3.54 and 3.56 Å", "Au": "4 Ga (2 at 2.58, 1 at 2.67 and 1 at 2.90 Å) and 6 Y at 3.10 to 3.30 Å", "Ga1": "1 Ga at 2.58 Å, 3 Au (2 at 2.58 and 1 at 2.90 Å) and 6 Y at 3.07 to 3.31 Å", "Ga2": "1 Ga at 2.60 Å, 1 Au at 2.67 Å (Ga–Ga–Au 105°) and 7 Y at 3.05 to 3.15 Å"}, "shortest_distances_of_other_pairs_Å": {"Au–Au": 3.93}, "lowest_mixture_of_other_formulas": [{"formula": "YAuGa", "space_group": "Imm2", "share_of_atoms": 0.6, "formation_energy_eV_per_atom": -0.921, "structure_is_by_analogy": true}, {"formula": "YGa", "space_group": "Cmcm", "share_of_atoms": 0.4, "formation_energy_eV_per_atom": -0.764, "structure_is_from": "the Materials Project"}], "energy_above_that_mixture_meV_per_atom": 17}, "notes_on_the_results": {"notes": ["The relaxed crystal is itself among the listed phases, one from Alexandria.", "No lower state came from starting with parallel spins."]}, "run_times": {"relaxation_and_ground_state": ["The learned potential PET-MAD, first guess at the structure, which DFT may not use (10 atoms): 11 s on 4 vCPUs (Intel Xeon).", "Our DFT code, r²SCAN single point, 2 runs (10 atoms): 14 s (192 k-points, light settings) and 24 s (50 k-points, spin-polarised) on 4 vCPUs (AMD EPYC).", "Our DFT code, r²SCAN single point, 3 runs (10 atoms): from 14 s (480 k-points) to 15 s (192 k-points, spin-polarised, light settings) on 16 vCPUs (AMD EPYC), summing to 43 s.", "Our DFT code, r²SCAN relaxation (10 atoms, 200 k-points, 5 steps): 16 s on 16 vCPUs (AMD EPYC).", "Our DFT code, r²SCAN single point with band energies (10 atoms, 240 k-points, bands at 278 k-points): 20 s on 16 vCPUs (AMD EPYC).", "Our DFT code, r²SCAN single point with density of states (10 atoms, 100 k-points, 800-point k-mesh for the density of states): 14 s on 16 vCPUs (AMD EPYC).", "Our DFT code, r²SCAN+SOC single point with density of states (10 atoms, 100 k-points, 800-point k-mesh for the density of states): 45 s on 16 vCPUs (AMD EPYC).", "Together these used 40 vCPU-minutes."]}}